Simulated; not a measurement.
{"formula": "K9Fe2S7", "space_group": "P2_13", "property": "band gap and magnetic moments under pressure", "method": {"name": "r²SCAN+rVV10, from cells of slightly less and more volume with the shape and atoms relaxed, at 0 K", "program": "dft", "known_error": "In our tests of r²SCAN on nine mostly stiff crystals without moments, the gap's dE/d ln V was on average 1.0 eV from the measured one and its dE/dP 7 meV per GPa, though a soft crystal's error per GPa can be many times that, and those tests say nothing of a magnet's slopes."}, "notes": ["The remaining notes are on the crystal's structure and ground state.", "Without a U, the gap in r²SCAN+rVV10 of a compound with moments on an open d shell can be several times too narrow.", "r²SCAN+rVV10 can choose the wrong magnetic order, or give one to a crystal that really has none."], "caution": "Some of these results are doubtful; see the notes after them.", "values": {"gap_slope_with_pressure_meV_per_GPa": 4.2, "gap_slope_with_log_volume_eV": -0.11, "least_direct_gap_slope_with_log_volume_eV": -0.12, "log_moment_slope_with_log_volume": 0.05, "hydrostatic_bulk_modulus_GPa": 25.6}, "structure": {"cell": {"a": 12.547}, "sites": [["K", "4a", 0.0099, 0.0099, 0.0099], ["K", "4a", 0.1917, 0.1917, 0.1917], ["K", "4a", 0.8331, 0.8331, 0.8331], ["K", "12b", 0.0437, 0.7925, 0.5724], ["K", "12b", 0.0508, 0.7491, 0.0825], ["Fe", "4a", 0.3502, 0.3502, 0.3502], ["Fe", "4a", 0.6785, 0.6785, 0.6785], ["S", "4a", 0.4581, 0.4581, 0.4581], ["S", "12b", 0.0599, 0.6893, 0.3253], ["S", "12b", 0.0827, 0.819, 0.8366]], "relaxed_in": "r²SCAN+rVV10", "starting_structure": "a calculated one from the Materials Project"}, "ground_state": {"method": "r²SCAN+rVV10", "program": "dft", "energy_above_hull_meV_per_atom": 0, "band_gap_eV": 1.38, "magnetic_order": "antiferromagnetic"}, "notes_on_the_results": {"notes": ["With 2% less and more volume (steps of 0.02 in ln V), and the shape and atoms relaxed, in the same magnetic order, the pressure changes by +0.53 and −0.49 GPa, which is a bulk modulus of 25.6 GPa.", "The r²SCAN+rVV10 gap changes by +2 meV when squeezed and by −3 meV when stretched, so dE/d ln V is −0.11 eV and dE/dP is 4.2 meV per GPa.", "The gap stays direct, so the least direct gap has nearly the same slope.", "The integral of the spin density's size, which is 0.51 μB per atom, changes by −0.09% when squeezed and by +0.09% when stretched, so d ln m/d ln V is 0.05.", "A slope of under 1 eV in the volume is within the method's error, so even its sign is unsure."]}, "run_times": {"this_property": ["r²SCAN+rVV10 relaxation in a fixed cell, 6 runs (72 atoms, 3×3×3 k-mesh, spin-polarised): from 7.2 min (3 steps) to 15 min (4 steps) on 16 vCPUs (Intel Xeon), summing to 70 min.", "r²SCAN+rVV10 single point with band energies, 3 runs (72 atoms, 3×3×3 k-mesh, bands at 82 k-points, spin-polarised): 18 to 24 min each on 16 vCPUs (Intel Xeon), summing to 61 min.", "Together these used 35 vCPU-hours."]}}